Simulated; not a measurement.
{"material": "amorphous SiO₂/largely crystalline HfO₂ with an oxide layer of Hg", "family": "dipole layers between amorphous silica and largely crystalline hafnia", "design": {"dopant": "Hg", "codopant": null, "share": 50}, "added_cations_1e14_per_cm2": {"Hg": 7.26}, "method": "Learned potentials made this structure. NEP89 quenched the two films, and PET-MAD relaxed them, and then, with every mass set to 25 u, melted the middle of the stack at 5000 K, held it at 3200 K for 4.5 ps, cooled it to 1400 K in 9 ps and then to 100 K, and relaxed it. r²SCAN at 500 eV (PAW, Γ point, dipole correction) then relaxed it for up to 12 steps, towards 0.12 eV/Å. Atoms tagged 0 stayed where the potentials put them, and those tagged 2 moved as one body. The undoped stacks' and crystalline oxides' values were calculated beforehand in the DFT code, with the same PAW files. A threshold shift is the vacuum step of a blank, which is the same stack with a layer of HfO₂, less this stack's.", "check_against_measurements": "This method missed its check: for six elements, differences between mean shifts were 0.32 V off, where 0.25 was allowed and predicting no change gives 0.44. That supports a large change's direction, and not its size. The other quantities are unchecked. No measured shift was compared for Hg.", "limits": "There is no silicon channel, gate metal or fixed charge, and the layer was put at the interface by hand. The potentials have no explicit long-range electrostatics. PET-MAD's energies favour large dipoles more than r²SCAN's do, so it probably exaggerates differences between layers. The slab's free faces can set its gap. The melt's height is fixed by an assumed volume for each oxide, which the added thickness mostly repeats.", "note": "This is one small glass. Its step scatters from glass to glass by 0.6 to 1.2 V, depending on the layer, so only the mean of many is a prediction. A state's shares are as the DFT code divides it among the atoms, and another division would give other shares.", "zero_of_the_shifts": "The blank only adds HfO₂ to HfO₂, which should shift nothing, yet its vacuum step lies 0.26 ± 0.05 V from that of the stack with no layer, for an unknown cause. So the zero of these shifts is unsure by about that much, and those from the blank were mostly more negative than the measured ones.", "r2SCAN": {"vacuum_step_hafnia_less_silica_eV": -1.872, "slab_gap_eV": 0.61, "highest_filled_state_shares": {"O": 0.91, "Si": 0.01, "Hf": 0.03, "Hg": 0.06}, "lowest_empty_state_shares": {"O": 0.47, "Si": 0.01, "Hf": 0.02, "Hg": 0.5}, "threshold_shift_V": 0.228, "largest_force_left_eV_per_angstrom": 0.32, "dopants": {"Hg": {"effective_coordination_number": 2.6, "oxygen_bond_angstrom": 2.125, "share_of_its_oxygens_on_Si": 0.12, "share_of_its_oxygens_on_Hf": 0.88}}, "Si_O_Si_bridges": 43, "oxygens_on_one_Si": 10, "O_O_bonds": 0}, "structure_from_the_learned_potentials": {"cell_angstrom": [10.5, 10.5, 29.0], "elements": "O O O O O O Si Si Si O O O Si O Si Si Si Si O O O O O Si O O O Si O O Si O O O Si O O O Si O O Si O O O O O Si Si O Si O O O O O Si O O Si O Si O Si Si Si O O Si O O O O Hf Hf O Hf Hf O O Hf O O O Hf O O O O O O O Hf O Hf O O O O O Hf Hf O O O Hf Hf Hf O Hf O Hf O O O Hf O Hf O O O O O Hf O O O O O Hf O O Hf O Hf O O O Hf O O Hf Hf O Hg Hg O Hg O O O O Hg Hg Hg O O O Hg Hg", "tags": "1100110000001101000110000111010110110110110000010000101110000101010101111222211212222121212221212122212221121111211212122121111222121111111122121111111111111111", "positions_angstrom": [[5.278, 2.174, 10.951], [3.546, 5.114, 10.142], [2.245, 6.961, 5.913], [9.739, 0.756, 5.126], [2.762, 1.13, 10.866], [7.371, 9.92, 9.852], [4.377, 3.445, 6.694], [8.325, 4.834, 6.475], [2.793, 5.748, 6.841], [3.972, 4.904, 6.062], [1.731, 2.239, 8.764], [9.006, 8.667, 5.454], [4.3, 0.948, 11.33], [3.768, 7.616, 10.607], [6.05, 4.673, 8.702], [7.981, 9.725, 11.372], [5.438, 9.182, 6.53], [8.047, 7.608, 6.251], [8.058, 1.578, 6.897], [7.108, 1.047, 14.539], [2.803, 5.935, 12.523], [2.16, 9.079, 7.664], [0.265, 2.458, 6.703], [9.608, 6.411, 8.486], [4.755, 3.789, 8.254], [6.669, 4.093, 10.106], [5.314, 6.612, 16.005], [0.367, 9.076, 11.346], [3.973, 8.956, 5.855], [7.198, 3.303, 12.628], [6.451, 1.424, 6.775], [9.276, 8.682, 11.417], [2.197, 3.534, 11.411], [10.213, 9.863, 7.333], [6.053, 3.462, 11.523], [0.212, 2.068, 10.955], [1.187, 9.284, 5.256], [5.666, 6.212, 9.132], [3.336, 4.658, 11.651], [9.506, 5.06, 7.587], [9.289, 6.172, 10.0], [3.133, 9.928, 16.464], [5.422, 9.258, 8.174], [1.712, 4.614, 7.313], [3.032, 2.526, 6.581], [6.487, 8.022, 6.124], [5.645, 2.652, 6.063], [4.124, 6.477, 9.527], [9.346, 2.083, 6.037], [3.34, 6.514, 8.154], [2.411, 8.58, 6.128], [6.914, 4.845, 7.321], [1.458, 7.994, 11.869], [8.411, 7.38, 7.86], [0.649, 9.471, 9.793], [3.103, 4.73, 17.575], [1.733, 2.279, 10.433], [0.404, 7.352, 8.257], [8.251, 6.157, 5.538], [1.647, 2.975, 7.335], [6.047, 0.08, 5.971], [3.018, 7.525, 12.069], [5.942, 1.275, 8.308], [10.094, 1.153, 12.174], [10.173, 9.781, 5.712], [5.947, 10.365, 9.212], [8.738, 3.546, 5.553], [4.845, 10.286, 10.365], [0.667, 8.96, 8.277], [6.852, 9.312, 12.422], [0.579, 10.367, 12.283], [4.448, 0.628, 12.875], [4.009, 9.289, 17.755], [1.967, 4.464, 22.341], [8.964, 4.458, 22.348], [0.216, 0.322, 22.05], [0.221, 7.047, 23.443], [7.305, 0.103, 19.567], [5.86, 1.692, 19.429], [7.219, 5.573, 22.063], [8.014, 10.371, 15.847], [7.219, 0.324, 22.057], [5.47, 5.904, 23.874], [0.2, 3.044, 21.859], [3.717, 1.794, 23.442], [10.353, 6.909, 18.369], [1.966, 0.654, 23.86], [3.94, 8.253, 13.158], [5.464, 3.092, 23.827], [5.046, 7.212, 18.882], [1.976, 8.347, 23.806], [3.735, 8.296, 21.854], [0.212, 1.796, 23.442], [9.594, 9.357, 15.346], [3.726, 7.05, 23.442], [1.365, 6.27, 16.137], [8.971, 8.345, 23.82], [7.199, 9.901, 17.737], [1.972, 5.908, 23.866], [1.959, 3.094, 23.809], [5.471, 9.709, 22.338], [0.312, 8.535, 19.621], [8.967, 0.649, 23.867], [3.72, 0.324, 22.048], [5.476, 8.346, 23.817], [7.158, 3.285, 19.73], [8.28, 2.714, 14.274], [5.47, 4.458, 22.35], [2.011, 8.832, 16.035], [1.521, 5.524, 18.447], [10.402, 4.196, 17.973], [0.134, 8.123, 16.468], [5.462, 0.649, 23.865], [8.607, 1.73, 19.543], [0.094, 9.49, 17.965], [7.215, 1.796, 23.449], [9.687, 4.267, 13.337], [8.966, 9.708, 22.34], [9.343, 6.664, 15.862], [8.974, 5.902, 23.871], [3.725, 3.045, 21.861], [6.598, 8.923, 15.369], [3.723, 5.571, 22.058], [5.349, 9.604, 13.763], [5.538, 9.62, 20.232], [5.691, 4.531, 20.304], [8.901, 4.302, 20.265], [8.958, 3.092, 23.825], [7.213, 3.042, 21.864], [1.969, 9.713, 22.334], [1.992, 9.573, 20.229], [0.217, 5.57, 22.057], [3.754, 8.517, 19.655], [1.505, 4.467, 20.132], [0.071, 2.989, 19.696], [2.181, 7.239, 19.312], [1.636, 1.882, 19.387], [8.941, 9.469, 20.223], [6.002, 8.057, 17.142], [7.111, 4.252, 17.975], [0.215, 8.295, 21.857], [7.223, 7.049, 23.449], [8.748, 5.324, 17.165], [7.225, 8.294, 21.859], [3.689, 1.778, 19.461], [6.956, 6.717, 20.002], [4.255, 10.097, 15.362], [0.392, 5.15, 14.681], [7.529, 6.949, 17.861], [9.056, 1.6, 16.214], [9.945, 1.805, 13.618], [4.802, 4.285, 12.237], [2.634, 3.157, 15.147], [5.097, 4.65, 17.749], [9.499, 5.176, 11.633], [2.492, 0.879, 16.847], [8.62, 0.691, 11.686], [8.341, 4.153, 15.637], [0.505, 1.228, 16.569], [3.344, 6.596, 15.678]]}, "structure_after_r2SCAN": {"cell_angstrom": [10.5, 10.5, 29.0], "elements": "O O O O O O Si Si Si O O O Si O Si Si Si Si O O O O O Si O O O Si O O Si O O O Si O O O Si O O Si O O O O O Si Si O Si O O O O O Si O O Si O Si O Si Si Si O O Si O O O O Hf Hf O Hf Hf O O Hf O O O Hf O O O O O O O Hf O Hf O O O O O Hf Hf O O O Hf Hf Hf O Hf O Hf O O O Hf O Hf O O O O O Hf O O O O O Hf O O Hf O Hf O O O Hf O O Hf Hf O Hg Hg O Hg O O O O Hg Hg Hg O O O Hg Hg", "tags": "1100110000001101000110000111010110110110110000010000101110000101010101111222211212222121212221212122212221121111211212122121111222121111111122121111111111111111", "positions_angstrom": [[5.055, 2.195, 10.899], [3.374, 5.051, 10.102], [2.245, 6.961, 5.913], [9.739, 0.756, 5.126], [2.651, 0.955, 10.782], [7.388, 10.007, 9.846], [4.377, 3.445, 6.694], [8.325, 4.834, 6.475], [2.793, 5.748, 6.841], [3.972, 4.904, 6.062], [1.731, 2.239, 8.764], [9.006, 8.667, 5.454], [4.187, 0.888, 11.266], [3.663, 7.526, 10.63], [6.05, 4.673, 8.702], [7.906, 9.697, 11.37], [5.438, 9.182, 6.53], [8.047, 7.608, 6.251], [8.058, 1.578, 6.897], [6.807, 0.858, 14.412], [2.655, 5.805, 12.506], [2.16, 9.079, 7.664], [0.265, 2.458, 6.703], [9.608, 6.411, 8.486], [4.755, 3.789, 8.254], [6.663, 4.022, 10.087], [4.844, 6.473, 15.803], [0.275, 9.008, 11.32], [3.973, 8.956, 5.855], [7.052, 3.123, 12.568], [6.451, 1.424, 6.775], [9.185, 8.652, 11.381], [2.2, 3.361, 11.455], [10.213, 9.863, 7.333], [5.948, 3.412, 11.453], [0.165, 1.956, 11.014], [1.187, 9.284, 5.256], [5.619, 6.159, 9.241], [3.26, 4.566, 11.608], [9.506, 5.06, 7.587], [9.312, 6.194, 10.012], [2.761, 9.801, 16.2], [5.422, 9.258, 8.174], [1.712, 4.614, 7.313], [3.032, 2.526, 6.581], [6.487, 8.022, 6.124], [5.645, 2.652, 6.063], [4.054, 6.401, 9.544], [9.346, 2.083, 6.037], [3.34, 6.514, 8.154], [2.411, 8.58, 6.128], [6.914, 4.845, 7.321], [1.287, 7.846, 11.837], [8.411, 7.38, 7.86], [0.613, 9.464, 9.804], [2.494, 4.35, 17.274], [1.671, 2.167, 10.42], [0.404, 7.352, 8.257], [8.251, 6.157, 5.538], [1.647, 2.975, 7.335], [6.047, 0.08, 5.971], [2.843, 7.394, 12.029], [5.942, 1.275, 8.308], [10.074, 1.056, 12.262], [10.173, 9.781, 5.712], [5.948, 10.373, 9.192], [8.738, 3.546, 5.553], [4.858, 10.254, 10.36], [0.667, 8.96, 8.277], [6.711, 9.202, 12.32], [0.522, 10.245, 12.331], [4.29, 0.557, 12.817], [3.435, 9.198, 17.584], [1.332, 4.346, 22.066], [8.329, 4.34, 22.072], [-0.42, 0.205, 21.774], [-0.415, 6.93, 23.167], [6.675, 0.013, 19.361], [5.24, 1.595, 19.199], [6.583, 5.456, 21.787], [7.624, 10.171, 15.727], [6.583, 0.206, 21.781], [4.834, 5.786, 23.598], [-0.436, 2.927, 21.583], [3.081, 1.677, 23.167], [9.774, 6.749, 18.112], [1.33, 0.537, 23.584], [3.723, 8.126, 13.151], [4.829, 2.974, 23.552], [4.435, 7.056, 18.607], [1.34, 8.23, 23.53], [3.099, 8.179, 21.579], [-0.424, 1.678, 23.166], [9.212, 9.248, 15.072], [3.09, 6.932, 23.167], [0.969, 6.178, 15.953], [8.336, 8.227, 23.544], [6.607, 9.799, 17.538], [1.336, 5.79, 23.59], [1.324, 2.977, 23.533], [4.835, 9.592, 22.063], [-0.317, 8.399, 19.389], [8.332, 0.532, 23.592], [3.084, 0.206, 21.772], [4.84, 8.228, 23.542], [6.526, 3.203, 19.457], [8.075, 2.496, 14.189], [4.835, 4.341, 22.075], [1.574, 8.785, 15.742], [0.944, 5.397, 18.227], [9.848, 4.103, 17.726], [-0.304, 8.008, 16.178], [4.826, 0.532, 23.59], [8.008, 1.651, 19.319], [-0.484, 9.347, 17.675], [6.579, 1.678, 23.174], [9.494, 4.039, 13.202], [8.331, 9.591, 22.065], [8.935, 6.506, 15.582], [8.338, 5.784, 23.596], [3.089, 2.928, 21.586], [6.33, 8.679, 15.179], [3.087, 5.454, 21.782], [5.192, 9.491, 13.603], [4.92, 9.496, 19.962], [5.056, 4.427, 20.003], [8.286, 4.229, 19.97], [8.322, 2.975, 23.55], [6.577, 2.925, 21.589], [1.333, 9.596, 22.059], [1.355, 9.427, 19.94], [-0.419, 5.453, 21.781], [3.161, 8.36, 19.429], [0.913, 4.346, 19.874], [-0.605, 2.862, 19.452], [1.587, 7.098, 19.025], [0.992, 1.796, 19.006], [8.34, 9.364, 19.938], [5.455, 8.01, 16.918], [6.567, 4.176, 17.687], [-0.421, 8.177, 21.581], [6.587, 6.932, 23.174], [8.219, 5.263, 16.973], [6.589, 8.176, 21.584], [3.068, 1.728, 19.267], [6.373, 6.647, 19.748], [4.04, 9.86, 15.272], [-0.018, 5.024, 14.589], [6.974, 6.897, 17.598], [8.625, 1.415, 16.206], [9.939, 1.691, 13.74], [4.767, 4.334, 12.165], [1.76, 2.972, 15.813], [4.553, 4.617, 17.429], [9.337, 5.046, 11.544], [2.14, 0.803, 16.511], [8.55, 0.622, 11.886], [8.01, 3.979, 15.467], [0.032, 0.932, 16.629], [2.911, 6.666, 15.304]]}, "run_times": ["melt and quench of 2 cells with the learned potential PET-MAD, 64 runs (160 atoms): 2,447 to 7,797 s each on 4 vCPUs (AMD EPYC, Intel Xeon).", "r²SCAN relaxation, 121 runs (160 atoms): 114 to 1,939 s each on 16 vCPUs (AMD EPYC, Intel Xeon).", "HSE06 single point, 3 runs (160 atoms): 553 to 1,151 s each on 16 vCPUs (AMD EPYC, Intel Xeon)."]}